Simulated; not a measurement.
{"reaction": "AlF3(SMe2) → AlF3 + Me2S", "what": "Loss of SMe2 from (dimethyl sulfide)trifluoroaluminium as a neutral molecule, in the gas", "ligands": {"SMe2": "dimethyl sulfide"}, "about": "Each species is calculated as one uncharged molecule in vacuum, in its lowest form found, whatever its form in a real solid, liquid or vapour. Molecules are chosen to fill series, and some have never been made.", "series": ["Loss of SMe2 from MF3(SMe2) as a neutral molecule, in the gas", "Loss of L from AlF3L as a neutral molecule, in the gas", "Loss of SMe2 from Al(SMe2)Z3 as a neutral molecule, in the gas"], "method": {"program": "The DFT code, in Gaussian basis sets, with all electrons and scalar relativity (X2C).", "structures": "Shapes, conformers and spins were searched with the learned potential OrbMol-v2. The lowest few of each spin were then relaxed in PBE0-D3(BJ), which also gave the harmonic vibrations. That used x2c-TZVPPall on C and H, and the energies' basis on other atoms.", "energies": "Single points on those structures, each with a search for lower electronic states, in x2c-TZVPPall (quadruple zeta from K on) with added diffuse functions, and with no counterpoise correction. Open shells are unrestricted, and so is a singlet where that lowers it. Each species has the spin that is lowest in ωB97M-V, which is the main method. ωB97M(2) is a double hybrid.", "CCSD(T)": "On restricted Hartree–Fock orbitals, in x2c-TZVPPall, plus MP2's change on going to x2c-QZVPPall with added diffuse functions. Hf to Hg instead have cc-pwCVTZ-PP and cc-pwCVQZ-PP, with core potentials. The valence is correlated, with any shells just under it, and the rest is frozen. It isn't extrapolated to a complete basis.", "thermal_terms": "An ideal gas at 1 bar, of rigid rotors with PBE0-D3(BJ)'s unscaled harmonic vibrations. The entropy of modes under about 100 cm⁻¹ is damped by Grimme's formula. Only one conformer counts, so entropies and free energies of floppy molecules are rough. All the methods share these terms, and the spin–orbit shift.", "charges_and_bond_orders": "Intrinsic charges and spin populations come from the DFT code's own form of intrinsic atomic orbitals, and bond orders are Wiberg–Mayer indices in similar orbitals.", "spin_orbit_coupling": "Only degenerate radicals' first-order lowering is counted, from their PBE0 orbitals, or for a free atom from the DFT code's built-in PBE atom."}, "check_against_measurements": "On 25 measured binding enthalpies of neutral ligands (mostly CO on transition metals, and amines and ethers on group 13), ωB97M-V is off by a mean of 13 kJ/mol (12%), and misses the marks that were set beforehand. Its changes between like molecules are 52% off, and 23 of the 27 clear ones have the right sign. The other methods' mean errors are PBE0-D3(BJ) 14% (a miss), r²SCAN-D4 17% (a miss), ωB97M(2) 27% (a miss), CCSD(T) 9.9% on 18. CCSD(T)'s leaves out 2 cases with a free Cu atom or opposed spins, withheld by a rule made after this check showed that such values can be far off.", "check_of_the_search": "Of 139 random reactions that were searched again, with 2.5 times the effort and other random starts, 0 of 263 species and 2 of 32 saddles came out over 4 kJ/mol lower. The largest fall in a barrier was 41 kJ/mol (13%). The reaction enthalpies moved by a mean of 0.1 kJ/mol (0.04%). That leaves out 1 whose repeat hadn't ended.", "products_less_reactants": {"enthalpy_at_298_K_kJ_per_mol": {"ωB97M-V": 124.0, "PBE0-D3(BJ)": 129.6, "r²SCAN-D4": 131.9, "ωB97M(2)": 122.9, "CCSD(T)": 120.1}, "agreement": "The 5 values agree on its sign. They span 12 kJ/mol, or 9% of ωB97M-V's.", "its_parts_kJ_per_mol": {"ωB97M-V electronic energy": 130.4, "spin–orbit shift": 0.0, "PBE0-D3(BJ) zero-point energy": -5.8, "heating to 298 K": -0.5}, "PBE0-D3(BJ)_entropy_at_298_K_J_per_mol_K": 146, "ωB97M-V_Gibbs_energy_at_1_bar_kJ_per_mol": {"298 K": 80, "500 K": 49, "700 K": 19}, "D3(BJ)_dispersion's_part_of_PBE0's_value_kJ_per_mol": 11.6}, "the_broken_bond_in_PBE0-D3(BJ)": {"ligand": "SMe2", "distances_Å": {"Al–S": 2.385}, "bond_order": 0.5, "relaxed_force_constant_N_per_m": 99, "ligand's_intrinsic_charge_e": 0.34, "ligand's_Bader_charge_e": 0.08, "electronic_energy_to_part_the_unrelaxed_fragments_kJ_per_mol": 167, "their_relaxation_afterwards_kJ_per_mol": {"the rest": -29, "the ligand": -2}}, "ceilings_on_the_rate": {"method": "A rough ceiling, as no path was searched: the equilibrium constant, times the rate at which the two products would rejoin if every collision of hard spheres 5 Å across did so, and at most kT/h. A barrier to rejoining, a change of spin or the need to line up makes the real rate lower, perhaps by powers of ten. It's the forward rate alone, in the high-pressure limit, so a small molecule at a reactor's pressure can be far slower, and a surface far faster. The rates aren't checked against measurements, and an error of 10 kJ/mol changes one 8-fold at 300 °C. The methods share their entropies, whose error can be tenfold too, and isn't in the spread.", "200 °C": {"log10_of_the_rate_per_s": {"ωB97M-V": 3.9, "PBE0-D3(BJ)": 3.3, "r²SCAN-D4": 3.0, "ωB97M(2)": 4.0, "CCSD(T)": 4.3}, "spread_across_methods_in_powers_of_ten": 1.3, "in_ωB97M-V": {"set_by": "the products' parting", "ΔH_kJ_per_mol": 121, "log10_of_the_prefactor_of_exp(−ΔH/RT)_per_s": 17.3}}, "300 °C": {"log10_of_the_rate_per_s": {"ωB97M-V": 6.3, "PBE0-D3(BJ)": 5.8, "r²SCAN-D4": 5.6, "ωB97M(2)": 6.4, "CCSD(T)": 6.6}, "spread_across_methods_in_powers_of_ten": 1.1, "in_ωB97M-V": {"set_by": "the products' parting", "ΔH_kJ_per_mol": 120, "log10_of_the_prefactor_of_exp(−ΔH/RT)_per_s": 17.2}}, "400 °C": {"log10_of_the_rate_per_s": {"ωB97M-V": 7.9, "PBE0-D3(BJ)": 7.5, "r²SCAN-D4": 7.3, "ωB97M(2)": 8.0, "CCSD(T)": 8.2}, "spread_across_methods_in_powers_of_ten": 0.9, "in_ωB97M-V": {"set_by": "the products' parting", "ΔH_kJ_per_mol": 118, "log10_of_the_prefactor_of_exp(−ΔH/RT)_per_s": 17.1}}}, "species": [{"species": "AlF3(SMe2)", "name": "(dimethyl sulfide)trifluoroaluminium", "formula": "C2H6AlF3S", "spin": "singlet", "starts_relaxed": {"by the learned potential": 32, "by DFT, until clearly higher": 1}, "in_PBE0-D3(BJ)": {"bonds_to_the_centre": [{"ligand": "F", "count": 3, "distances_Å": {"Al–F": 1.662}, "bond_order": 0.6, "relaxed_force_constant_N_per_m": 411, "ligand's_intrinsic_charge_e": -0.63}, {"ligand": "SMe2", "count": 1, "distances_Å": {"Al–S": 2.385}, "bond_order": 0.5, "relaxed_force_constant_N_per_m": 99, "ligand's_intrinsic_charge_e": 0.34}], "angles_degrees": {"F–Al–F": [116, 119], "F–Al–S": [99, 101]}, "centre's_charge_e": {"intrinsic": 1.54, "Bader": 2.55}, "dipole_moment_D": 6.06, "highest_filled_level_eV": -8.76, "orbital_gap_eV": 8.18, "zero_point_energy_kJ_per_mol": 225.0, "entropy_at_298_K_J_per_mol_K": 414, "strongest_harmonic_infrared_bands_[cm⁻¹,km/mol]": [[260, 36], [380, 184], [663, 62], [862, 148], [889, 148]], "atoms_Å": "Al 0.000 0.000 0.000; F 0.582 1.354 -0.768; F -1.505 -0.497 -0.470; F 0.443 -0.171 1.584; C 1.080 -1.192 -2.766; S 1.380 -1.637 -1.048; C 2.983 -0.873 -0.759; H 1.162 -0.113 -2.890; H 0.066 -1.513 -3.000; H 1.789 -1.717 -3.402; H 3.739 -1.391 -1.347; H 3.198 -0.989 0.302; H 2.942 0.185 -1.013"}}, {"species": "AlF3", "name": "aluminium trifluoride", "formula": "AlF3", "spin": "singlet", "starts_relaxed": {"by the learned potential": 16, "by DFT, until clearly higher": 3}, "in_PBE0-D3(BJ)": {"bonds_to_the_centre": [{"ligand": "F", "count": 3, "distances_Å": {"Al–F": 1.629}, "bond_order": 0.67, "relaxed_force_constant_N_per_m": 509, "ligand's_intrinsic_charge_e": -0.6}], "angles_degrees": {"F–Al–F": [120]}, "centre's_charge_e": {"intrinsic": 1.81, "Bader": 2.57}, "dipole_moment_D": 0.0, "highest_filled_level_eV": -11.77, "orbital_gap_eV": 10.07, "zero_point_energy_kJ_per_mol": 20.3, "entropy_at_298_K_J_per_mol_K": 278, "strongest_harmonic_infrared_bands_[cm⁻¹,km/mol]": [[246, 67], [298, 140], [957, 382]], "atoms_Å": "Al 0.000 0.000 0.000; F 0.322 0.973 -1.266; F 1.155 -0.307 1.106; F -1.477 -0.667 0.160"}}, {"species": "Me2S", "name": "dimethyl sulfide", "formula": "C2H6S", "smiles": "CSC", "spin": "singlet"}], "run_times": ["search over shapes, conformers and spins, with the learned potential OrbMol-v2, 3 runs (4 to 13 atoms): 14 to 79 s each on 4 vCPUs (AMD EPYC).", "PBE0-D3(BJ) relaxations and vibrations, in the DFT code, 3 runs (4 to 13 atoms): 12 to 172 s each on 4 vCPUs (AMD EPYC).", "single points in four functionals, with PBE0's charges and bond orders, in the DFT code, 3 runs (4 to 13 atoms): 12 to 92 s each on 4 vCPUs (AMD EPYC).", "CCSD(T) in a triple-zeta basis, and MP2 in a quadruple-zeta one, in the DFT code (13 atoms): 88 s on 16 vCPUs (AMD EPYC).", "CCSD(T) in a triple-zeta basis, and MP2 in a quadruple-zeta one, in the DFT code (4 atoms): 7 s on 4 vCPUs (AMD EPYC).", "CCSD(T) in a triple-zeta basis, and MP2 in a quadruple-zeta one, in the DFT code (9 atoms): 10 s on 8 vCPUs (AMD EPYC).", "PBE0-D3(BJ) single points of the two unrelaxed fragments, in the DFT code (4 atoms): 7 s on 4 vCPUs (AMD EPYC)."]}